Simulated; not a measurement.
{"formula": "BaSr4Au2O8", "space_group": "I4/mmm", "property": "point defect", "of": {"defect": "Sr on Ba's site"}, "method": {"name": "HSE06 supercell at one k-point, with the atoms held where r²SCAN left them after a search in PBEsol, and corrected for its size", "program": "VASP 6.6.1, with our DFT code for the band gap and the permittivities, and pydefect 0.10.1 for the correction"}, "notes": ["Charges from +2 to −2 were calculated, in a supercell of 60 atoms whose images lie 10.7 Å apart. There, at one mean-value k-point, away from Γ, VASP relaxed 14 defect structures with PBEsol, and then, with r²SCAN, the best at each charge that the defect held. A relaxation stops, often at its first step in the second functional, once it is predicted to gain under 4 meV more in the first or 8 meV in the second, and that gain is counted. One that runs out of steps may have up to 50 meV left. The size correction (after Kumagai and Oba) uses a static permittivity of 12.4 to 13.4 by axis.", "An electron that might trap itself beside it wasn't sought. Only the nearest neighbours are listed, so longer bonds may be left out.", "The remaining notes are on the crystal's structure and ground state.", "In our tests on compounds of Rh, Ir, Pd, Pt or Au with oxygen or a halogen, the gap in r²SCAN was typically 30 to 50% narrower than HSE06's, which may itself be too wide."], "caution": "Some of these results are doubtful; see the notes after them.", "structure": {"cell": {"a": 8.434, "c": 6.584}, "sites": [["Ba", "2a", 0, 0, 0], ["Sr", "8h", 0.2784, 0.2784, 0], ["Au", "4d", 0, 0.5, 0.25], ["O", "16n", 0, 0.2603, 0.2432]], "relaxed_in": "r²SCAN", "starting_structure": "a calculated one, made by putting other elements into a structure from the Materials Project or the Crystallography Open Database and relaxing it with the learned potential PET-OMat"}, "values": {"host_band_gap_eV": 3.02, "stable_charges": null, "transition_levels": [{"charges": "+1/0", "above_valence_band_eV": null, "below_conduction_band_eV": null}]}, "ground_state": {"method": "r²SCAN", "program": "our DFT code", "energy_above_hull_meV_per_atom": 0, "magnetic_order": "none"}, "notes_on_the_results": {"notes": ["VASP then ran HSE06 on two of the defect's structures and on the perfect cell, with the atoms held. Those are the states that were stable in r²SCAN or might become so, and the hybrid hasn't tested any other charge. The valence-band top is the perfect cell's highest level, moved by r²SCAN's step from its k-point to the true top, and the gap of 3.0 eV is HSE06's by our DFT code. These values leave out spin–orbit coupling, which narrows the ground state's gap by 0.04 eV.", "The study in r²SCAN has these doubts. A hole traps itself beside it by 0.29 eV, and in the perfect crystal by perhaps 0.27 eV, so the defect hardly binds it, and the energy and levels at a charge of +1 aren't counted. The hybrid ran only on its structures, so a level beside a charge of +1 isn't settled here either.", "A carrier is widely spread in the hybrid. In so small a cell its exchange with itself and the size correction then make its level too deep, so that isn't settled.", "As the Fermi level rises through the gap, the defect's charge seems to go from +1 to 0. (+1/0) isn't settled, and came out 0.09 eV above the valence-band top and 2.92 eV below the conduction-band bottom. No negative state was found to be stable in the gap.", "Counting from the valence-band top, the study from r²SCAN's energies, in the same gap, has (+1/0) at 0.29 eV. That study's energy at a charge of +1 isn't plain r²SCAN's, whose self-interaction tends to spread a carrier. The trapped hole's energy is taken from its orbital, as calculated in the same structure without that carrier. Not all of that study's levels are settled.", "At a charge of 0, it has 8 O at 2.67 Å, where Ba had 8 O at 2.72 Å. At a charge of +1, with one unpaired electron and 76% of the atoms' spin on two O and one Au, it has 8 O at 2.61 to 2.82 Å, where Ba had 8 O at 2.72 Å.", "At a charge of +1 a carrier has a wide orbital, which in so small a cell gains up to 0.14 eV too much by exchange with itself, so it may be bound that much less.", "HSE06 often makes so wide a gap too narrow, by a few tenths of an eV or, in the widest, by over 2 eV, so levels may lie further from one edge or both than is given, and one just inside the true gap may be missed."], "on_the_method": {"known_error": "This sort of defect wasn't checked systematically, but donors' levels deeper than 0.1 eV were 0.3 eV from measured ones on average, and anion vacancies' 0.5 eV."}}, "run_times": {"this_property": ["Our DFT code, r²SCAN single point (15 atoms, 45 k-points): 9 s on 4 vCPUs (Intel Xeon).", "Our DFT code, HSE06 single point with band energies (15 atoms, 45 k-points, bands at 1 k-point): 44 s on 16 vCPUs (AMD EPYC).", "Our DFT code, r²SCAN single point with band energies (15 atoms, 5×5×5 k-mesh, bands at 4 k-points): 12 s on 4 vCPUs (Intel Xeon).", "Our DFT code, r²SCAN DFPT Γ-point phonons, permittivity and Born charges with their ground state (15 atoms, 4×4×4 k-mesh, further k-points of its own for the field's response): 43 s on 16 vCPUs (AMD EPYC).", "pydefect, finite-size charge corrections, 15 runs: 2 to 3 s each on 4 vCPUs (AMD EPYC), summing to 41 s.", "Its runs, timed or not, include those on the perfect crystal, and the semilocal search for the defect's structures."]}}